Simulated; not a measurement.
{"formula": "YMg15", "space_group": "P-6m2", "property": "Bader charges", "method": {"name": "r²SCAN, with Bader's analysis of the density", "program": "our DFT code", "known_error": "In our tests on over 100 crystals, our DFT code's and VASP's mean charges of an element differed by 0.01 e in the median, and by about 0.3 e at most, in perchlorates, where our DFT code's match a calculation with all the electrons."}, "notes": ["A Bader charge is not an oxidation state: in a salt it's usually smaller, and in an alloy it also counts how the atoms share the space.", "Our own script averages the atoms' charges, and gives any maximum of the density on a bond between two like atoms of a non-metal or metalloid to those atoms.", "Electrons between the atoms, as in an electride, count as an atom's unless the density has a maximum there."], "caution": "Some of these results are doubtful; see the notes after them.", "structure": {"cell": {"a": 6.492, "c": 10.284}, "sites": [["Y", "1a", 0, 0, 0], ["Mg", "1b", 0, 0, 0.5], ["Mg", "2h", "1/3", "2/3", 0.2418], ["Mg", "3j", 0.506, 0.494, 0], ["Mg", "3k", 0.4981, 0.5019, 0.5], ["Mg", "6n", 0.833, 0.167, 0.2551]], "relaxed_in": "r²SCAN", "starting_structure": "a calculated one from the Materials Project"}, "values": {"mean_charges_e": {"Y": null, "Mg": null}, "mean_basin_volumes_Å3": {"Y": 23.5, "Mg": 21.6}, "electrons_outside_the_atoms_per_formula_unit": null}, "ground_state": {"method": "r²SCAN", "program": "our DFT code", "energy_above_hull_meV_per_atom": 25, "magnetic_order": "none"}, "notes_on_the_results": {"notes": ["The density has maxima away from the nuclei, whose 2.84 electrons per formula unit belong to no atom.", "Some are so faint that a small change of the density could remove them. Y has +0.81 e with them and about −0.14 without and Mg has +0.14 e with them and about +0.01 without, so these charges are not settled.", "The basins leave out 7% of the cell, where the density is under 0.001 electrons per bohr³ or belongs to no atom."]}, "run_times": {"this_property": ["Our DFT code, r²SCAN single point with Bader charges (16 atoms, 700 k-points): 27 s on 16 vCPUs (AMD EPYC)."]}}